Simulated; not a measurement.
{"formula": "NaBaPuCl6", "space_group": "P-31c", "property": "magnetic ground state among collinear orders", "method": {"name": "r²SCAN+rVV10", "program": "dft", "known_error": "On compounds of Ce, Yb and the actinides in our tests, it told rightly whether a magnet has a net moment or is an antiferromagnet in 29 of 41, and gave moments to 30 of 43 that have no magnetic order."}, "notes": ["The moments are spins alone, and a site's is that within a sphere whose radius is about 0.4 of its atom's shortest bond.", "The values with spin–orbit coupling rest on a further run, with no atom moved and the spins started along c. All the others leave it out. A small change in an actinide's spin doesn't show that the coupling matters little.", "A partly filled 5f shell has several states in r²SCAN, and a calculation can end in one that is up to 0.1 eV per atom above the lowest, with another gap and another ranking of the magnetic orders.", "The moments on plutonium are the spins alone, without the orbital moment, which opposes the spin and is usually as large or larger. The real moments on plutonium, and their order, may be quite different, or they may vanish. With five 5f electrons plutonium's real moment is about 1 μB at most, and with six it is zero, so a larger spin here doesn't mean a larger real moment.", "r²SCAN puts the filled 5f levels of plutonium too high and the empty ones too low, so the real gap may be much wider than r²SCAN's, as it was by 1.5 to 2 eV in our tests of three dioxides.", "With spin–orbit coupling a gap in r²SCAN+rVV10 is usually too narrow, so it needn't be nearer the real one than the gap without."], "caution": "Some of these results are doubtful; see the notes after them.", "values": {"magnetic_order": "ferromagnetic", "kind_of_order_is_decided_in_this_method": false, "net_moment_μB_per_formula_unit": 5.0, "magnetisation_T": 0.21, "site_moments_μB": {"Pu": 4.71}, "with_spin_orbit": {"sizes_of_spin_moments_μB": {"Pu": 4.55}, "net_spin_moment_μB_per_formula_unit": 4.86}, "without_it_on_the_same_k_points": {"sizes_of_spin_moments_μB": {"Pu": 4.71}, "net_spin_moment_μB_per_formula_unit": 5.0}, "list_of_orders_from_another_structure_or_filling": [{"order": "parallel spins", "energy_meV_per_magnetic_atom": 0}, {"order": "spins opposed in none of the Pu–Pu pairs at 7.05 Å and all at 7.66 Å", "energy_meV_per_magnetic_atom": 0.0}, {"order": "spins opposed in all of the Pu–Pu pairs at 7.05 Å and none at 7.66 Å", "energy_meV_per_magnetic_atom": 0.0}, {"order": "spins opposed in half of the Pu–Pu pairs at 7.05 Å and none at 7.66 Å", "energy_meV_per_magnetic_atom": 0.1}]}, "structure": {"cell": {"a": 7.075, "c": 13.006}, "sites": [["Na", "2c", "1/3", "2/3", 0.25], ["Ba", "2b", 0, 0, 0], ["Pu", "2d", "2/3", "1/3", 0.25], ["Cl", "12i", 0.0039, 0.3609, 0.6321]], "relaxed_in": "r²SCAN+rVV10", "starting_structure": "a calculated one from the Alexandria database"}, "ground_state": {"method": "r²SCAN+rVV10", "program": "dft", "energy_above_hull_meV_per_atom": 73}, "notes_on_the_results": {"notes": ["By their coarse meshes of k-points, the list's energies can be several meV off.", "The runs in the list of orders had another structure, spin state or filling of the orbitals than the ground state, so their energies don't measure the coupling of its spins.", "The magnetic order is undecided, since the lowest states are too close to rank with confidence. One of them has opposed spins and no net moment, and the values are for another. The spins lie 7.1 Å or more apart and hardly couple, so they would be paramagnetic at all but the lowest temperatures.", "This is the lowest state found from 14 collinear starts. The list's distances and energies, per Pu, are from rougher runs with fewer k-points, on one structure close to the final one. With the two compared states relaxed and with the full k-points, the best other state lies within 0.1 meV per Pu of it. The list leaves out further states, from +0.2 up.", "Parallel spins gain 300 meV per Pu on leaving the crystal's symmetry, under which the electrons share a degenerate level's orbitals equally. That comes from filling some of those orbitals rather than others, together with the distortion, and mostly from the filling if the atoms hardly move.", "Spin–orbit coupling, which the search of orders leaves out, splits an f shell's levels by itself, so the real crystal may gain nothing by distorting.", "A distortion to a lower symmetry strains the crystal by up to 0.6% and shifts atoms by up to 0.02 Å, which is averaged out in the structure that is given. Before that averaging, Pu has 6 Cl (4 at 2.72 and 2 at 2.74 Å)."]}}